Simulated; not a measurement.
{"series": "The resistance of the (40-43) twin boundary in WC type conductors", "what_changes": "the conductor, and with it any crystal structure and the boundary's lowest form, such as which element lies on its plane", "about": "These values are gathered from the members' own records, and the series may have further members that aren't given here. A pair of members is compared in the methods that have both. The methods disagree on it if two put it in opposite orders, each by more than any stated margin, and it's otherwise too close to tell if one is within that margin. Signs are counted likewise. A percentage is null where the mean size is within the margin. Agreement between methods doesn't show that they're right.", "quantities": [{"quantity": "the specific resistance at 300 K, in fΩ m²", "methods_and_checks": [{"for": ["MoP (WC type)", "TaN (WC type)"], "about": "Landauer transmission from plane-wave DFT, in r²SCAN, PBEsol and LAK (the meta-GGA of Lebeda, Aschebrock and Kümmel), across one flat, ordered boundary that r²SCAN relaxed from potentials' proposals. The resistance leaves out the perfect crystals' ballistic one. We found no usable measurement of the resistance of a boundary or fault in such a compound. On elemental metals' clean boundaries this method missed its lab check, as in earlier studies, since real polycrystals resisted up to several times as much."}, {"for": ["WC (WC type)"], "about": "Landauer transmission from plane-wave DFT, in r²SCAN, PBEsol, LAK (the meta-GGA of Lebeda, Aschebrock and Kümmel) and PBEsol+SOC (with spin–orbit coupling), across one flat, ordered boundary that r²SCAN relaxed from potentials' proposals. The resistance leaves out the perfect crystals' ballistic one. We found no usable measurement of the resistance of a boundary or fault in such a compound. On elemental metals' clean boundaries this method missed its lab check, as in earlier studies, since real polycrystals resisted up to several times as much."}], "members": [{"member": "MoP (WC type)", "r²SCAN": 2.11, "PBEsol": 2.04, "LAK": 2.16}, {"member": "TaN (WC type)", "note": "Few or none of the search's random starts led straight to this form, so a lower one may well exist. In r²SCAN, PBEsol and LAK: a crystal has few channels. ", "r²SCAN": 96.8, "PBEsol": 70.3, "LAK": 128.0}, {"member": "WC (WC type)", "r²SCAN": 5.25, "PBEsol": 4.59, "LAK": 7.0, "PBEsol+SOC": 5.63}], "agreement": {"margin": 0.02, "all methods": {"on_each_member's_sign": {"agree": 3, "disagree": 0}, "on_each_pair's_order": {"agree": 3, "disagree": 0}}, "PBEsol against r²SCAN": {"on_each_member's_sign": {"agree": 3, "disagree": 0}, "on_each_pair's_order": {"agree": 3, "disagree": 0}, "mean_difference": -9.08, "mean_absolute_difference_as_percent_of_the_mean_size": 26.1, "mean_absolute_difference_in_changes_between_members_as_percent_of_their_mean_size": 27.9}, "LAK against r²SCAN": {"on_each_member's_sign": {"agree": 3, "disagree": 0}, "on_each_pair's_order": {"agree": 3, "disagree": 0}, "mean_difference": 11.0, "mean_absolute_difference_as_percent_of_the_mean_size": 31.7, "mean_absolute_difference_in_changes_between_members_as_percent_of_their_mean_size": 32.9}}}]}